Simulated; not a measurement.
{"step": "iPr-amd* + HI* → HiPr-amd* + I*", "abbreviations": {"HiPr-amd": "N,N'-diisopropylacetamidine, C8H18N2", "iPr-amd": "N,N'-diisopropylacetamidinate, C8H17N2"}, "face": "Co(0001)", "about": "Part of a network of reactions for the thermal atomic layer deposition of Co on itself. The slab was cut from the crystal at rev-vdW-DF2's lattice (a = 2.478, c = 4.003 Å), and is 6.0 Å thick, with its lowest 50% of atoms held. It's a magnet in rev-vdW-DF2, with up to 1.7 μB on an atom, and the learned potentials that proposed its structures take no spin. In rev-vdW-DF2's tests of this slab with Cl, CO and an adatom, a finer k-mesh than the energies' moved an energy of adsorption by up to 0.02 eV (1.2%), a wider cell (where the site was the same) by 0.01 eV (0.7%), and more held layers by 0.02 eV (0.9%), where the percentages are of those energies' mean size. r²SCAN+rVV10 makes the clean slab a stronger magnet than rev-vdW-DF2 does (1.80 μB an atom against 1.67), and can stand apart on it: counted from CH₄ and H₂, it puts a C atom 0.67 eV higher, against at most 0.13 on the pure metals without spin.", "method": "Plane-wave PAW DFT in our DFT code. rev-vdW-DF2 made the structures and vibrations, from starts that learned potentials proposed, and r²SCAN+rVV10, optB88-vdW and RPBE are single points on those structures. optB88-vdW is close kin to rev-vdW-DF2, so their agreement shows little, and RPBE has no dispersion, so it binds large fragments too weakly. A star marks what is adsorbed. Each fragment is alone in its cell on a clean face, where a film that grows is crowded and rough. Energies are electronic, with no zero-point energy unless they say so. The slab is Co100, with its lowest 50 atoms held, in a cell of 1.33 nm² by 25 Å, with a dipole correction. Its k-mesh is 2×2 shifted for structures and 2×2 shifted for energies, which are extrapolated from a Gaussian smearing of 0.2 eV. Each energy had a search for lower electronic states. rev-vdW-DF2's also tested for a magnet, and the other methods have spin only where it found one. Reactants and products are each at their lowest found, and apart, from runs that aren't among those timed here.", "search": "The learned potential PET-MAD began 36 scans and 80 guesses with the bonds half made, and refined the lowest.", "known_errors": ["Against 9 binding energies of H, O and small molecules on Ru, Rh and Ir, derived from measurements, the mean absolute error was 0.33 eV (29% of the mean size) in rev-vdW-DF2, 0.49 (43%) in r²SCAN+rVV10, 0.33 (29%) in optB88-vdW and 0.29 (25%) in RPBE. In rev-vdW-DF2, all of them were too strong. RPBE's error is mostly that of NH₃ and two alkanes, which it binds too weakly or not at all. In rev-vdW-DF2, 7 differences between them of over 0.2 eV (0.61 on average) were 25% off, and 100% had the right sign. So rev-vdW-DF2 missed our pass mark (0.2 eV and 25%, with differences under 50% off and 85% right in sign). Trends between faces are barely tested. No measured case had a halogen, a precursor or a large ligand, or was on Mo or a compound.", "A random 162 steps were searched again on PET-MAD alone, about three times as hard and from another seed. In rev-vdW-DF2 its top was over 0.1 eV lower (about 14% of a typical barrier) in 24, and that much higher in 11. Only 10 of the lower ones were converged saddles that lead to the products, and those were at most 0.5 eV lower.", "As a test of the program alone, VASP made r²SCAN+rVV10 single points on the same structures for 1099 steps of smaller fragments without spin. Its barriers differed from our DFT code's by a mean 0.004 eV (0.6% of their mean size), and by at most 0.03."], "outcome": "Its barrier is unknown, which doesn't show that the step is slow. The search with the potential found no path from these reactants to these products.", "reaction_energy_eV": {"rev-vdW-DF2": -1.71, "r²SCAN+rVV10": -1.61, "optB88-vdW": -1.67, "RPBE": -1.43, "range": "0.28 eV, 17% of their mean size (0.10 eV without RPBE)", "signs": "agree"}, "notes": ["Whatever has over nine atoms other than H is in a wider cell than the rest. Each energy is taken against its own cell's clean slab."], "run_times": ["a search for a fragment's poses with the learned potential PET-MAD (127 atoms): 1,775 s on 16 vCPUs (Intel Xeon).", "a search for a step's saddles with the learned potential PET-MAD (129 atoms): 4,072 s on 16 vCPUs (AMD EPYC)."]}